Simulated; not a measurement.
{"formula": "K3P", "space_group": "P6_3/mmc", "property": "relaxed structure and formation energy", "method": {"name": "r²SCAN+rVV10", "program": "dft", "known_error": "On compounds with a large volume per atom in our tests, it missed measured formation enthalpies by 0.06 eV per atom and volumes by 1.7% on average. Its competing phases and elements may have used one too. Put on one zero, their energies agreed within 0.13 meV per atom in nine of ten, but about one magnetic run in fifty ended in another state."}, "notes": ["A learned potential took the relaxation's first steps, and DFT finished it. No distortion of lower symmetry was looked for, except any that an order of spins or orbitals brings, so the crystal may be unstable against one.", "The hull is built from a list of measured and predicted phases of these elements, in the same method. Most of those were relaxed by a learned potential and then loosely by DFT, which in a few left the potential's cell as it was.", "A label such as K1 counts that element's sites, in the structure's order.", "The formation energy is relative to bcc K and black P (measured enthalpies start from red P or else from white P, which lies higher)."], "caution": "Some of these results are doubtful; see the notes after them.", "structure": {"cell": {"a": 5.636, "c": 9.96}, "sites": [["K", "2b", 0, 0, 0.25], ["K", "4f", "1/3", "2/3", 0.5814], ["P", "2c", "1/3", "2/3", 0.25]], "relaxed_in": "r²SCAN+rVV10", "before_relaxation": {"source": "a calculated one from the Materials Project", "space_group": "P6_3/mmc", "cell": {"a": 5.674, "c": 10.022}, "sites": [["K", "2b", 0, 0, 0.25], ["K", "4f", "1/3", "2/3", 0.5811], ["P", "2c", "1/3", "2/3", 0.25]]}}, "values": {"formation_energy_eV_per_atom": -0.36, "energy_above_hull_meV_per_atom": 0, "cohesive_energy_eV_per_atom": 1.94, "band_gap_eV": 0.59, "gap_is_direct": false, "least_direct_gap_eV": 0.69, "density_g_per_cm3": 1.8, "volume_Å3_per_atom": 34.25, "magnetic_order": "none", "dimensions_of_bonding": 3, "is_polar": false, "nearest_neighbours_Å": {"K–P": 3.25}, "neighbours": {"K1": "3 P at 3.25 Å [KP₃ trigonal plane]", "K2": "4 P (1 at 3.30 and 3 at 3.66 Å) and 7 K (1 at 3.36, 3 at 3.64 and 3 at 3.66 Å) [KP₄ tetrahedron, uneven bonds, angles 101 to 117°]", "P": "11 K (3 at 3.25, 2 at 3.30 and 6 at 3.66 Å)"}, "lowest_mixture_of_other_formulas": [{"formula": "K5P4", "space_group": "C2/m", "share_of_atoms": 0.562, "formation_energy_eV_per_atom": -0.547, "structure_is_by_analogy": true}, {"formula": "K", "share_of_atoms": 0.438}], "energy_above_that_mixture_meV_per_atom": -53}, "measured": ["Measured at an unlisted temperature: a = 5.691 Å and c = 10.050 Å (Gnutzmann et al., Zeitschrift für anorganische und allgemeine Chemie 309, 210, 1961; COD 1537335). The relaxed volume is 2.8% smaller. Only the cell is compared, since that entry's coordinates are uncertain."], "notes_on_the_results": {"notes": ["With a gap as narrow as this crystal's, r²SCAN+rVV10 can put the wrong valley lowest, as it does in Ge.", "Another structure of this formula, one built by analogy with a form of K₃Bi, in space group P6_3cm, is level with the crystal, and has nearly the same volume.", "The relaxed crystal is itself among the listed phases, one from the Materials Project, and the Materials Project or the COD lists a sample in its space group.", "No moments survive from a start with parallel spins.", "The band gap is indirect, from M to Γ. The least direct gap lies at Γ.", "At its size, the gap in r²SCAN+rVV10 is typically 20 to 40% too narrow, by our tests, and can be under half the real one."]}, "run_times": {"relaxation_and_ground_state": ["r²SCAN+rVV10 single point, 2 runs (8 atoms): 6 s (48 k-points, spin-polarised) and 6 s (196 k-points) on 4 vCPUs (AMD EPYC).", "r²SCAN+rVV10 relaxation (8 atoms, 75 k-points, 6 steps): 8 s on 4 vCPUs (AMD EPYC).", "r²SCAN+rVV10 single point with band energies (8 atoms, 144 k-points, bands at 65 k-points): 5 s on 16 vCPUs (AMD EPYC).", "r²SCAN+rVV10 single point with band energies (8 atoms, 144 k-points, bands at 8 k-points): 7 s on 4 vCPUs (AMD EPYC).", "Together these used 3.1 vCPU-minutes."]}}